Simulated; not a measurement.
{"series": "Exchange of Cl in CrO2Cl2 with a co-reactant, in the gas", "what_changes": "the co-reactant", "about": "These values are gathered from the members' own records, and the series may have further members that aren't given here. A pair of members is compared in the methods that have both. The methods disagree on it if two put it in opposite orders, each by more than any stated margin, and it's otherwise too close to tell if one is within that margin. Signs are counted likewise. A percentage is null where the mean size is within the margin. Agreement between methods doesn't show that they're right.", "quantities": [{"quantity": "the reaction's enthalpy at 298 K, in kJ/mol", "methods_and_checks": ["Single points, in Gaussian bases, on PBE0-D3(BJ) structures, with shared vibrational and spin–orbit terms. CCSD(T) is in a triple-zeta basis, with MP2's correction to quadruple zeta. A member may never have been made. The check that follows covers only the members that are marked as within it. On 30 measured exchange enthalpies (nearly all the mean, per ligand, of replacing all of a centre's halides, methyls or hydrides with HF or water), ωB97M-V is off by a mean of 5 kJ/mol (11%), and passes the marks that were set beforehand."], "members": [{"member": "HF, which leaves F on the centre and gives H–Cl", "note": "The DFT code warned of CrO2Cl2 in CCSD(T) (failed full ci check), so that method's value is less sure.", "ωB97M-V": 3.6, "PBE0-D3(BJ)": 10.9, "r²SCAN-D4": 1.0, "ωB97M(2)": 16.1, "CCSD(T)": 14.0}, {"member": "NH3, which leaves NH2 on the centre and gives H–Cl", "note": "The DFT code warned of CrO2Cl2 in CCSD(T) (failed full ci check), so that method's value is less sure.", "ωB97M-V": 17.1, "PBE0-D3(BJ)": 20.9, "r²SCAN-D4": 24.7, "ωB97M(2)": 33.8, "CCSD(T)": 14.1}, {"member": "H2O, which leaves OH on the centre and gives H–Cl", "note": "The DFT code warned of CrO2Cl2 in CCSD(T) (failed full ci check), so that method's value is less sure.", "ωB97M-V": 14.7, "PBE0-D3(BJ)": 19.5, "r²SCAN-D4": 14.5, "ωB97M(2)": 28.8, "CCSD(T)": 16.8}], "agreement": {"margin": 4.0, "all methods": {"on_each_member's_sign": {"agree": 2, "disagree": 0, "too_close_to_tell": 1}, "on_each_pair's_order": {"agree": 0, "disagree": 0, "too_close_to_tell": 3}}, "PBE0-D3(BJ) against ωB97M-V": {"on_each_member's_sign": {"agree": 2, "disagree": 0, "too_close_to_tell": 1}, "on_each_pair's_order": {"agree": 2, "disagree": 0, "too_close_to_tell": 1}, "mean_difference": 5.3, "mean_absolute_difference_as_percent_of_the_mean_size": 44.9, "mean_absolute_difference_in_changes_between_members_as_percent_of_their_mean_size": 25.9}, "r²SCAN-D4 against ωB97M-V": {"on_each_member's_sign": {"agree": 2, "disagree": 0, "too_close_to_tell": 1}, "on_each_pair's_order": {"agree": 2, "disagree": 0, "too_close_to_tell": 1}, "mean_difference": 1.6, "mean_absolute_difference_as_percent_of_the_mean_size": 29.4, "mean_absolute_difference_in_changes_between_members_as_percent_of_their_mean_size": 75.6}, "ωB97M(2) against ωB97M-V": {"on_each_member's_sign": {"agree": 2, "disagree": 0, "too_close_to_tell": 1}, "on_each_pair's_order": {"agree": 2, "disagree": 0, "too_close_to_tell": 1}, "mean_difference": 14.4, "mean_absolute_difference_as_percent_of_the_mean_size": 122.3, "mean_absolute_difference_in_changes_between_members_as_percent_of_their_mean_size": 31.1}, "CCSD(T) against ωB97M-V": {"on_each_member's_sign": {"agree": 2, "disagree": 0, "too_close_to_tell": 1}, "on_each_pair's_order": {"agree": 0, "disagree": 0, "too_close_to_tell": 3}, "mean_difference": 3.17, "mean_absolute_difference_as_percent_of_the_mean_size": 43.8, "mean_absolute_difference_in_changes_between_members_as_percent_of_their_mean_size": 99.3}}}, {"quantity": "the saddle point's enthalpy over the separate reactants at 298 K, in kJ/mol", "methods_and_checks": ["Single points, in Gaussian bases, on PBE0-D3(BJ) structures, with shared vibrational and spin–orbit terms. CCSD(T) is in a triple-zeta basis, with MP2's correction to quadruple zeta. A member may never have been made. The check that follows covers only the members that are marked as within it. A check on 9 measured activation energies (of β-hydride elimination from alkyls of B, Al and Ga, and of the decay of SiH4, Si2H6 and GeH4) missed its marks, as only 5 gave a saddle in PBE0. With ωB97M-V added for such saddles, 9 of the same cases give one, and ωB97M-V is off by a mean of 10 kJ/mol (6.3%), and most on Si2H6, whose saddle lies under its products. Its changes between like molecules are 83% off, and too few are clear for a verdict. Any complex of the two reactants isn't calculated here. Where a Lewis acid meets a base such as NH3 or H2O, the barrier from their complex can be higher by 100 kJ/mol or more."], "members": [{"member": "HF, which leaves F on the centre and gives H–Cl", "note": "The DFT code warned of CrO2Cl2 in CCSD(T) (failed full ci check), so that method's value is less sure.", "ωB97M-V": 70.6, "PBE0-D3(BJ)": 69.7, "r²SCAN-D4": 54.3, "ωB97M(2)": 60.2, "CCSD(T)": 71.0}, {"member": "NH3, which leaves NH2 on the centre and gives H–Cl", "note": "The DFT code warned of CrO2Cl2 in CCSD(T) (failed full ci check), so that method's value is less sure.", "ωB97M-V": 76.3, "PBE0-D3(BJ)": 65.6, "r²SCAN-D4": 62.2, "ωB97M(2)": 78.1, "CCSD(T)": 72.9}, {"member": "H2O, which leaves OH on the centre and gives H–Cl", "note": "The DFT code warned of CrO2Cl2 in CCSD(T) (failed full ci check), so that method's value is less sure.", "ωB97M-V": 80.0, "PBE0-D3(BJ)": 73.8, "r²SCAN-D4": 63.6, "ωB97M(2)": 72.3, "CCSD(T)": 75.7}], "agreement": {"margin": 4.0, "all methods": {"on_each_member's_sign": {"agree": 3, "disagree": 0}, "on_each_pair's_order": {"agree": 1, "disagree": 2}}, "PBE0-D3(BJ) against ωB97M-V": {"on_each_member's_sign": {"agree": 3, "disagree": 0}, "on_each_pair's_order": {"agree": 1, "disagree": 1, "too_close_to_tell": 1}, "mean_difference": -5.93, "mean_absolute_difference_as_percent_of_the_mean_size": 7.8, "mean_absolute_difference_in_changes_between_members_as_percent_of_their_mean_size": 104.3}, "r²SCAN-D4 against ωB97M-V": {"on_each_member's_sign": {"agree": 3, "disagree": 0}, "on_each_pair's_order": {"agree": 2, "disagree": 0, "too_close_to_tell": 1}, "mean_difference": -15.6, "mean_absolute_difference_as_percent_of_the_mean_size": 20.6, "mean_absolute_difference_in_changes_between_members_as_percent_of_their_mean_size": 24.5}, "ωB97M(2) against ωB97M-V": {"on_each_member's_sign": {"agree": 3, "disagree": 0}, "on_each_pair's_order": {"agree": 2, "disagree": 0, "too_close_to_tell": 1}, "mean_difference": -5.43, "mean_absolute_difference_as_percent_of_the_mean_size": 8.8, "mean_absolute_difference_in_changes_between_members_as_percent_of_their_mean_size": 129.8}, "CCSD(T) against ωB97M-V": {"on_each_member's_sign": {"agree": 3, "disagree": 0}, "on_each_pair's_order": {"agree": 1, "disagree": 0, "too_close_to_tell": 2}, "mean_difference": -2.43, "mean_absolute_difference_as_percent_of_the_mean_size": 3.6, "mean_absolute_difference_in_changes_between_members_as_percent_of_their_mean_size": 50.0}}}]}